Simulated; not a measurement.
{"formula": "NiSe2", "space_group": "Pnnm", "property": "refractive index and optical absorption", "method": {"name": "r²SCAN by independent particles, moved to HSE06's gap, without excitons, local fields, phonons or spin–orbit coupling", "program": "dft", "known_error": "We have no test on magnets, and in our tests on 54 other crystals with direct gaps over 1.2 eV, it missed the refractive index measured below the gap by 3% on average."}, "notes": ["HSE06 can open a false gap in a magnetic chalcogenide, pnictide or intermetallic compound of V, Cr, Fe, Co or Ni that is really a metal, or make a real gap far too wide: in one of our tests three times the measured one.", "The onsets share the error of HSE06's gap. In our tests on 44 magnetic insulators of 3d metals, HSE06 missed the measured gap, mostly an edge of absorption, by 0.7 eV on average, and was usually too wide.", "The remaining notes are on the crystal's structure and ground state.", "r²SCAN's large moments can open a gap in a chalcogenide or pnictide of Fe, Co or Ni that is really a metal, as FeSe is, though a real gap may also be over twice as wide.", "r²SCAN can choose the wrong magnetic order, or give one to a crystal that really has none."], "caution": "Some of these results are doubtful; see the notes after them.", "values": {"refractive_index_at_long_wavelengths": 3.73, "electronic_permittivity": 13.9, "refractive_index_at_589_nm": 4.82, "refractive_index_at_589_nm_by_polarisation": {"along a": 5.2, "along b": 4.65, "along c": 4.68}, "birefringence_at_long_wavelengths": 0.317, "birefringence_at_589_nm": 0.64, "abbe_number": null, "onset_of_direct_absorption_at_1_per_μm_eV": 1.79, "onset_above_band_gap_eV": 0.23, "onset_of_direct_absorption_at_10_per_μm_eV": 1.87, "direct_absorption_at_589_nm_per_μm": 27, "efficiency_of_an_ideal_solar_cell_0.5_μm_thick_by_direct_absorption_percent": 23.5}, "structure": {"cell": {"a": 4.946, "b": 6.053, "c": 3.74}, "sites": [["Ni", "2a", 0, 0, 0], ["Se", "4g", 0.1948, 0.3817, 0]], "relaxed_in": "r²SCAN", "starting_structure": "a calculated one from the Materials Project"}, "ground_state": {"method": "r²SCAN", "program": "dft", "energy_above_hull_meV_per_atom": 0, "magnetic_order": "antiferromagnetic"}, "notes_on_the_results": {"notes": ["Every transition is moved up by 1.17 eV, which makes the least direct gap 1.71 eV, as in HSE06. The band gap in HSE06 is 1.57 eV, and without phonons nothing is absorbed between the two.", "The transition across r²SCAN's least direct gap is weak: its Kane energy 2|p|²/m is 0.02 eV, as a mean over polarisations (0.06 along a, 0.00 along b and 0.00 along c). The first transition at that point whose mean Kane energy is 1 eV or more lies 1.78 eV higher.", "The polarisations' onsets lie close together: their spread, from where one reaches 1 per μm to where all do, is 0.05 eV.", "Up to 9 eV, the mean ε₂, smoothed, has peaks of 20 at 2.6 eV and 8.0 at 8.5 eV.", "Light of 589 nm lies above the direct gap, so the index there is the real part of a complex one, which we haven't tested and which can change fast with the wavelength. The mean index doesn't rise from 656 nm to 486, where it is 5.44 and 4.60, so it has no Abbe number.", "Sunlight (AM1.5G) offers 26.7 mA/cm² above the band gap of 1.57 eV, of which a film 500 nm thick on a mirror, with no reflection at its front, absorbs 20.2. With only the radiative loss of a perfect absorber with that gap, a film's efficiency would be 23.5%. That is as uncertain as the absorption near the edge.", "The shift exceeds the gap that it corrects, so the strength of the absorption near the edge is uncertain. Where that absorption is strong, the index is uncertain too, even at long wavelengths. In a magnet one shift for all transitions is crude, and those within an ion's own shell, which colour many such crystals, are missing. Its magnetic order, with its orbitals, has less symmetry than the given structure, and so adds to any difference between polarisations. Domains, or warmth, would average that part out.", "The order of its spins splits polarisations that the given structure makes alike, so the spread of the onsets is unsure, and the birefringence may owe something to that order.", "The remaining notes are on the crystal's structure and ground state.", "A non-collinear magnetic order, of which none was calculated, is likely to be lower.", "In its magnetic order, a distortion strains the crystal by up to 0.4% and shifts atoms by up to 0.03 Å, which is averaged out in the structure that is given."]}, "run_times": {"this_property": ["HSE06 single point with band energies, 2 runs (24 atoms, 18 k-points, bands at 7 k-points, spin-polarised): 10 to 70 min each on 32 vCPUs (Intel Xeon).", "PBEsol+U single point, 6 runs (24 atoms, 6 k-points, spin-polarised): 20 to 35 s each on 4 vCPUs (AMD EPYC), summing to 2.7 min.", "PBEsol+U search for the lowest filling of the orbitals (24 atoms, 6 k-points, spin-polarised, light settings): 16 s on 4 vCPUs (AMD EPYC).", "r²SCAN single point with independent-particle optics, 2 runs (24 atoms, 128 k-points, spin-polarised): 2.2 min (1 k-point for the optics, 73 empty bands) and 94 min (128 empty bands) on 16 vCPUs (Intel Xeon).", "Together these used 68 vCPU-hours."]}}